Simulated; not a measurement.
{"formula": "Pb2B2O5", "space_group": "P1", "property": "point defect", "of": {"defect": "interstitial Pb"}, "method": {"name": "r²SCAN supercell at one k-point, searched from several starting structures in PBEsol, relaxed in VASP, given its energies by single points in our DFT code, corrected for its size, and set against HSE06's band edges", "program": "VASP 6.6.1 for the supercells' structures, with our DFT code for their energies, our DFT code for the band edges and the permittivity, and pydefect 0.10.1 for the correction", "known_error": "This sort of defect wasn't checked systematically, but donors' levels deeper than 0.1 eV were 0.4 eV from measured ones on average, and anion vacancies' 0.6 eV; formation energies were 0.5 eV off for Schottky and Frenkel pairs, nearly all in halides, and a like calculation of neutral oxygen vacancies was 0.8 eV off. All those tests but the oxygen vacancies' had VASP's energies for the supercells, and not our DFT code's. The cells weren't relaxed again in our DFT code, which would usually change the energies only slightly. A capture's relaxation and emission peak are more sensitive to that."}, "notes": ["Charges from +4 to 0 were calculated, in a supercell of 108 atoms whose images lie 11.7 Å apart. There, at one mean-value k-point, away from Γ, VASP relaxed twelve defect structures with PBEsol, and then, with r²SCAN, the best at each charge that the defect held. A relaxation stops, often at its first step in the second functional, once it is predicted to gain under 4 meV more in the first or 8 meV in the second, and that gain is counted. One that runs out of steps may have up to 50 meV left. The size correction (after Kumagai and Oba) uses a static permittivity of 10.8 to 16.0 by axis.", "Each charge's spin was chosen at a k-point that splits degenerate levels, and in PBEsol unless another came close there, so a higher one may be the true one. Only its likeliest places were calculated, so a lower one may have been missed. Only the nearest neighbours are listed, so longer bonds may be left out. In such a compound of Pb, HSE06's gap may be too wide as well as too narrow, and the levels' depths err with it. The edges' error also passes into the formation energies of charged states, and of those with a shallow or localised carrier.", "The remaining notes are on the crystal's structure and ground state.", "The gap in r²SCAN is typically 20 to 30% too narrow, by our tests.", "With spin–orbit coupling a gap in r²SCAN is usually too narrow, so it needn't be nearer the real one than the gap without."], "caution": "Some of these results are doubtful; see the notes after them.", "structure": {"cell": {"a": 6.999, "b": 7.243, "c": 7.843, "alpha": 76.39, "beta": 76.63, "gamma": 73.66}, "sites": [["Pb", "1a", 0, 0, 0], ["Pb", "1a", 0.0168, 0.0841, 0.4871], ["Pb", "1a", 0.1926, 0.5564, 0.328], ["Pb", "1a", 0.566, 0.9541, 0.8559], ["Pb", "1a", 0.6642, 0.4707, 0.6621], ["Pb", "1a", 0.7514, 0.4872, 0.1711], ["B", "1a", 0.0431, 0.6396, 0.7983], ["B", "1a", 0.1895, 0.3099, 0.6991], ["B", "1a", 0.2023, 0.3453, 0.0069], ["B", "1a", 0.4906, 0.8596, 0.3942], ["B", "1a", 0.5234, 0.1634, 0.1583], ["B", "1a", 0.53, 0.1572, 0.4825], ["O", "1a", 0.0334, 0.2586, 0.0983], ["O", "1a", 0.0455, 0.1889, 0.7305], ["O", "1a", 0.0782, 0.5215, 0.6735], ["O", "1a", 0.117, 0.562, 0.9557], ["O", "1a", 0.305, 0.266, 0.8427], ["O", "1a", 0.3255, 0.2877, 0.5236], ["O", "1a", 0.3445, 0.3235, 0.1262], ["O", "1a", 0.4699, 0.9702, 0.2272], ["O", "1a", 0.4866, 0.6675, 0.4335], ["O", "1a", 0.5153, 0.9504, 0.5223], ["O", "1a", 0.614, 0.2102, 0.2933], ["O", "1a", 0.6627, 0.1712, 0.5965], ["O", "1a", 0.6709, 0.1463, 0.9938], ["O", "1a", 0.9023, 0.4318, 0.407], ["O", "1a", 0.9314, 0.8271, 0.7695]], "relaxed_in": "r²SCAN", "starting_structure": "a calculated one from the Materials Project"}, "values": {"host_band_gap_eV": 3.76, "stable_charges": [2, 1, 0], "further_charges_may_be_stable": true, "transition_levels": [{"charges": "+2/+1", "above_valence_band_eV": 2.19, "below_conduction_band_eV": 1.58}, {"charges": "+1/0", "above_valence_band_eV": 2.65, "below_conduction_band_eV": 1.11}], "formation_energy_with_fermi_level_at_valence_band_top_eV": {"+2": -2.44, "+1": -0.25, "0": 2.4}, "formation_energy_with_fermi_level_in_mid_gap_eV": 1.33, "growth_for_these_energies": {"favours_the_defect": "most", "chemical_potentials_from_elements_at_0_K_eV": {"Pb": 0.0}, "in_equilibrium_with": ["elemental Pb"]}, "opposite_growth": {"chemical_potentials_from_elements_at_0_K_eV": {"Pb": -1.54}, "in_equilibrium_with": ["O₂ gas at 1000 K and 1 bar", "solid PbB₄O₇ from the Materials Project"], "adds_to_formation_energy_eV": 1.54}, "unpaired_electrons": {"+2": 0, "+1": 1, "0": 0}, "capture_of_a_carrier": {"charge_before": 1, "captures": "hole", "zero_phonon_line_eV": 2.19, "relaxation_energy_eV": 0.59, "mean_phonon_energy_meV": 52, "huang_rhys_factor": null, "classical_barrier_to_nonradiative_capture_eV": null, "emission_peak_if_radiative_eV": 1.6, "emission_width_at_300_K_eV": 0.47}}, "ground_state": {"method": "r²SCAN", "program": "our DFT code", "energy_above_hull_meV_per_atom": 0, "magnetic_order": "none"}, "notes_on_the_results": {"notes": ["Aligned by the mean electrostatic potential, HSE06's valence-band top lies 0.48 eV below r²SCAN's, and its conduction-band bottom 0.19 eV above r²SCAN's, whose gap is 3.09 eV with the supercell's settings. These values leave out spin–orbit coupling, which narrows the ground state's gap by 0.14 eV. Unless it is said below, a deep level stays put while those edges move, so its depth changes by that edge's shift.", "The formation energies and levels are from single points in our DFT code with r²SCAN, at the same k-point, on the structures that VASP relaxed: the perfect cell's and the defect's at charges of +2, +1 and 0. The elements' energies are our DFT code's too, as the chemical potentials are. The structures, the spins, the orbitals that decide which states count and the relaxation that follows a capture are VASP's. So are r²SCAN's own gap and band edges above, and the energy by which the perfect crystal traps a carrier, which therefore compares only roughly with the energies here.", "At a charge of +2, it has 5 O at 2.28 to 2.70 Å and 1 B at 2.75 Å, and one Pb atom has moved 0.9 Å away from it. At a charge of +1, with one unpaired electron and 40% of the atoms' spin on one Pb, it has 5 O at 2.31 to 2.76 Å and 1 B at 2.80 Å, and one Pb atom has moved 1.0 Å away from it. At a charge of 0, it has 4 O at 2.32 to 2.73 Å, and one Pb atom has moved 1.0 Å away from it.", "At a charge of +1 the defect can capture a hole from the valence-band top, which frees 2.19 eV. The atoms then move, by 5.3 amu^½ Å in mass-weighted distance, and give 0.59 eV to phonons, so the emission peaks at 1.60 eV. Of that relaxation, 0.28 eV is the correction for the cell's size, mostly for the ions' polarisation beyond it. The motion and its forces are only those within the cell. By the forces that set off that motion, the phonons' mean energy is 52 meV. That makes the band 0.41 eV wide at half its height in the cold, and 0.47 eV at 300 K. The classical barrier to capture and the Huang–Rhys factor are too sensitive to the small forces that were left on the initial structure to be given. Any error in HSE06's gap passes into these energies. Stiff modes rule the phonons' mean energy, and far softer ones the atoms' motion, so a Huang–Rhys factor made from that energy couldn't be trusted. The hole is taken from its band's edge, though by this method it first traps itself in this crystal, by 0.64 eV, which would lower the zero-phonon line by as much. In our tests in GaN, this method's emission peaks were 0.15 to 0.9 eV too low.", "No run was made at a negative charge, since the search stops where PBEsol shows no level of the defect's own for more electrons, so such a state isn't ruled out.", "O₂ is taken as no richer than at 1000 K and 1 bar, and all else is at 0 K. With the Fermi level less than 1.22 eV above the valence-band top its energy is below zero, so it would form until it had pushed the Fermi level back."]}, "run_times": {"this_property": ["Our DFT code, r²SCAN single point (27 atoms, 36 k-points): 12 s on 16 vCPUs (AMD EPYC).", "Our DFT code, HSE06 single point with band energies (27 atoms, 18 k-points, bands at 4 k-points): 3.3 min on 16 vCPUs (AMD EPYC).", "Our DFT code, r²SCAN single point with band energies (27 atoms, 60 k-points, bands at 4 k-points): 17 s on 16 vCPUs (AMD EPYC).", "Our DFT code, r²SCAN DFPT Γ-point phonons, permittivity and Born charges with their ground state (27 atoms, 36 k-points, further k-points of its own for the field's response): 1.8 min on 16 vCPUs (AMD EPYC).", "pydefect, finite-size charge corrections, 13 runs: 2 to 4 s each on 4 vCPUs, summing to 34 s.", "Our DFT code, r²SCAN single point, 4 runs (1 k-point): from 59 s (109 atoms, charged cell) to 2.7 min (109 atoms, spin-polarised, charged cell) on 4 vCPUs (Intel Xeon), summing to 6.4 min.", "Its runs, timed or not, include those on the perfect crystal, and any on an element, but not those behind its hull of competing phases."]}}